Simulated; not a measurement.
{"formula": "Ni2NbAl", "space_group": "Fm-3m", "property": "Bader charges", "method": {"name": "r²SCAN, with Bader's analysis of the density", "program": "our DFT code", "known_error": "In our tests on over 100 crystals, our DFT code's and VASP's mean charges of an element differed by 0.01 e in the median, and by about 0.3 e at most, in perchlorates, where our DFT code's match a calculation with all the electrons."}, "notes": ["A Bader charge is not an oxidation state: in a salt it's usually smaller, and in an alloy it also counts how the atoms share the space.", "Our own script averages the atoms' charges, and gives any maximum of the density on a bond between two like atoms of a non-metal or metalloid to those atoms.", "Electrons between the atoms, as in an electride, count as an atom's unless the density has a maximum there.", "The remaining notes are on the crystal's structure and ground state.", "A real form can lie above another if it is made at high pressure or temperature. DFT can also misrank two forms, as r²SCAN puts rutile above anatase, and hcp Co above bcc."], "values": {"mean_charges_e": {"Ni": -1.28, "Nb": 1.11, "Al": 1.45}, "mean_basin_volumes_Å3": {"Ni": 15.7, "Nb": 13.4, "Al": 7.8}}, "structure": {"cell": {"a": 5.948}, "sites": [["Ni", "8c", 0.25, 0.25, 0.25], ["Nb", "4a", 0, 0, 0], ["Al", "4b", 0.5, 0.5, 0.5]], "relaxed_in": "r²SCAN", "starting_structure": "a calculated one from the Materials Project"}, "ground_state": {"method": "r²SCAN", "program": "our DFT code", "energy_above_hull_meV_per_atom": 19, "magnetic_order": "none"}, "notes_on_the_results": {"notes": ["The remaining notes are on the crystal's structure and ground state.", "The crystal lies 19 meV per atom above another structure of this formula, one from Alexandria in space group P6_3/mmc."]}, "run_times": {"this_property": ["Our DFT code, r²SCAN single point with Bader charges (4 atoms, 16×16×16 k-mesh): 9 s on 4 vCPUs (AMD EPYC)."]}}